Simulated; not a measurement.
{"formula": "Re", "space_group": "P6_3/mmc", "property": "sound speeds, the Debye temperature, and rough estimates of the thermal conductivity", "method": {"name": "Christoffel's equation for sound, starting from the crystal as relaxed in r²SCAN", "program": "dft", "run_in": "r²SCAN", "by_quantity": ["Debye temperature, longitudinal speed of sound, transverse speed of sound: r²SCAN, from the elastic constants"], "in_general": "The elastic constants, from strained cells in the ground state's own method, give the speeds and the Debye temperature. Cahill's model gives the conductivity of a glass, and Slack's formula a rough one for the crystal, with no scattering calculated and the anharmonicity guessed from Poisson's ratio. In our test on 51 measured crystals, with r²SCAN's elastic constants, Slack's was typically off by a factor of 2.6, either way. The ground state's own program gives the stresses. Our own scripts fit the elastic constants to them, and apply the published formulas."}, "values": {"longitudinal_sound_speed_of_a_polycrystal_in_km/s": 5.48, "shear_sound_speed_of_a_polycrystal_in_km/s": 2.94, "Debye_mean_of_the_sound_speeds_in_km/s": 3.27, "highest_sound_speed_in_any_direction_in_km/s": 5.81, "lowest_sound_speed_in_any_direction_in_km/s": 2.73, "acoustic_impedance_of_a_polycrystal_in_MRayl": 115.2, "Debye_temperature_from_the_elastic_constants_in_K": 398, "least_lattice_thermal_conductivity_at_300_K_by_Cahill's_model_in_W/(m_K)": 0.93, "lattice_thermal_conductivity_at_300_K_by_Slack's_formula_in_W/(m_K)": null}, "structure": {"cell": {"a": 2.758, "c": 4.462}, "sites": [["Re", "2c", "1/3", "2/3", 0.25]], "relaxed_in": "r²SCAN", "starting_structure": "a measured one from the Crystallography Open Database"}, "notes_on_the_results": {"notes": ["Sound, from the elastic constants by the DFT code's r²SCAN: in a polycrystal 5.48 km/s lengthwise and 2.94 in shear, from a bulk modulus of 388 GPa, a shear modulus of 182 GPa and a density of 21.04 g/cm³. Its acoustic impedance is 115.2 MRayl.", "The three waves' speeds in km/s are 5.57, 2.94 and 2.73 along a; 5.81, 2.73 and 2.73 along c. Over all directions they range from 2.73 to 5.81.", "Debye temperature: 398 K, from a mean speed of 3.27 km/s, which is over the single crystal's directions and weights the slowest waves most.", "Cahill's model gives 0.93 W/(m K) at 300 K for the conductivity that its lattice would have as a glass, which is roughly the least that it could have.", "In r²SCAN it is a metal, whose electrons carry and scatter heat, so Slack's estimate is left out."]}, "run_times": {"this_calculation": ["r²SCAN relaxation in a fixed cell for the elastic constants, 4 runs (2 atoms, 16,200 k-points): from 3 s (1 step) to 3.1 min (12 steps) on 16 vCPUs (AMD EPYC), summing to 4.3 min."]}}